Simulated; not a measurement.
{"formula": "Ti3In3Al2", "space_group": "P-62m", "property": "relaxed structure and formation energy", "method": {"name": "r²SCAN", "program": "dft", "known_error": "On alloys and other crystals with few anions or none in our tests, it missed measured formation enthalpies by 0.05 eV per atom and volumes by 1.5% on average. Its competing phases and elements may have used any of our builds. Put on one zero, their energies agreed within 0.13 meV per atom in nine of ten, but about one magnetic run in fifty ended in another state."}, "notes": ["A learned potential took the relaxation's first steps, and DFT finished it. No distortion of lower symmetry was looked for, except any that an order of spins or orbitals brings, so the crystal may be unstable against one.", "The hull is built from a list of measured and predicted phases of these elements, in the same method. Most of those were relaxed by a learned potential and then loosely by DFT, which in a few left the potential's cell as it was.", "In our tests the cohesive energies of 22 transition metals missed by 0.4 eV per atom on average, and a compound carries its elements' errors in proportion.", "The states at the Fermi level are averaged over about 0.1 eV.", "The formation energy is relative to ω-Ti (lower in r²SCAN than its usual form), tetragonal In and fcc Al.", "Our list of phases has no other structure of this formula, so none was compared.", "r²SCAN can give a metal moments that are too large, or that the real one lacks, and can choose the wrong order."], "structure": {"cell": {"a": 7.442, "c": 3.096}, "sites": [["Ti", "3f", 0.4015, 0, 0], ["In", "3g", 0.7577, 0, 0.5], ["Al", "2d", "1/3", "2/3", 0.5]], "relaxed_in": "r²SCAN", "before_relaxation": {"source": "a calculated one from the Alexandria database", "space_group": "P-62m", "cell": {"a": 7.484, "c": 3.092}, "sites": [["Ti", "3f", 0.3998, 0, 0], ["In", "3g", 0.7574, 0, 0.5], ["Al", "2d", "1/3", "2/3", 0.5]]}}, "values": {"formation_energy_eV_per_atom": -0.266, "energy_above_hull_meV_per_atom": 79, "cohesive_energy_eV_per_atom": 3.82, "band_gap_eV": 0.0, "states_at_fermi_level_per_eV_per_atom": 0.63, "unenhanced_sommerfeld_coefficient_mJ_per_K2_per_mol_of_atoms": 1.48, "density_g_per_cm3": 6.06, "volume_Å3_per_atom": 18.56, "magnetic_order": "antiferromagnetic", "kind_of_order_is_decided_in_this_method": true, "net_moment_μB_per_formula_unit": 0.0, "dimensions_of_bonding": 3, "is_polar": false, "nearest_neighbours_Å": {"Ti–Al": 2.75, "In–Al": 2.88}, "neighbours": {"Ti": "4 Al at 2.75 Å, 6 In (4 at 3.03 and 2 at 3.07 Å) and 2 Ti at 3.10 Å", "In": "2 Al at 2.88 Å, 6 Ti (4 at 3.03 and 2 at 3.07 Å) and 4 In (2 at 3.10 and 2 at 3.12 Å)", "Al": "6 Ti at 2.75 Å, 3 In at 2.88 Å and 2 Al at 3.10 Å"}, "lowest_mixture_of_other_formulas": [{"formula": "Ti2In5", "space_group": "P4/mbm", "share_of_atoms": 0.525, "formation_energy_eV_per_atom": -0.251, "structure_is_from": "the Materials Project"}, {"formula": "TiAl", "space_group": "P4/mmm", "share_of_atoms": 0.4, "formation_energy_eV_per_atom": -0.444, "structure_is_from": "the Materials Project"}, {"formula": "TiAl2", "space_group": "I4_1/amd", "share_of_atoms": 0.075, "formation_energy_eV_per_atom": -0.471, "structure_is_from": "the Materials Project"}], "energy_above_that_mixture_meV_per_atom": 79}, "run_times": {"relaxation_and_ground_state": ["The learned potential PET-MAD, first guess at the structure, which DFT may not use (8 atoms): 12 s on 4 vCPUs (Intel Xeon).", "r²SCAN single point, 9 runs: from 5 s (8 atoms, 300 k-points, light settings) to 45 s (16 atoms, 150 k-points, spin-polarised, light settings) on 4 vCPUs, summing to 2.3 min.", "r²SCAN single point, 4 runs (16 atoms, spin-polarised): from 12 s (216 k-points, light settings) to 71 s (512 k-points) on 16 vCPUs, summing to 1.9 min.", "r²SCAN relaxation, 2 runs (8 atoms, 300 k-points): 26 s (5 steps) and 31 s (4 steps) on 4 vCPUs (Intel Xeon).", "r²SCAN relaxation, 3 runs: from 10 s (8 atoms, 1,024 k-points, 4 steps) to 49 s (16 atoms, 512 k-points, spin-polarised, 5 steps) on 16 vCPUs, summing to 74 s.", "r²SCAN single point with band energies (16 atoms, 512 k-points, bands at 153 k-points, spin-polarised): 2.2 min on 16 vCPUs (Intel Xeon).", "Together these used 99 vCPU-minutes."]}}